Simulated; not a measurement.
{"fragment": "Me-amd", "formula": "C4H9N2", "covered_by": "O*, 16 in the cell, or 11.8 a nm²", "abbreviations": {"Me-amd": "N,N'-dimethylacetamidinate, C4H9N2"}, "face": "Ru(10-15)", "about": "Part of a network of reactions for the thermal atomic layer deposition of Ru on itself. The slab was cut from the crystal at rev-vdW-DF2's lattice (a = 2.711, c = 4.276 Å), and is 7.2 Å thick, with its lowest 50% of atoms held. It has narrow (0001) terraces, between steps of both close-packed sorts. In rev-vdW-DF2's tests of this slab with Cl, CO and an adatom, a finer k-mesh than the energies' moved an energy of adsorption by up to 0.01 eV (0.6%), a wider cell (where the site was the same) by 0.01 eV (0.6%), and more held layers by 0.13 eV (7.0%), where the percentages are of those energies' mean size.", "method": "Plane-wave PAW DFT in our DFT code. rev-vdW-DF2 made the structures and vibrations, from starts that learned potentials proposed, and r²SCAN+rVV10, optB88-vdW and RPBE are single points on those structures. optB88-vdW is close kin to rev-vdW-DF2, so their agreement shows little. RPBE has no dispersion, so it binds large fragments too weakly, to the slab and to each other. A star marks what is adsorbed. Energies are electronic, with no zero-point energy unless they say so. PET-MAD ran with D3 dispersion. The slab is Ru80, with its lowest 40 atoms held, in a cell of 1.35 nm² by 25 Å, with a dipole correction. Its k-mesh is 2×2 shifted for structures and 3×3 for energies, which are extrapolated from a Gaussian smearing of 0.2 eV. Each energy had a search for lower electronic states. rev-vdW-DF2's also tested for a magnet, and the other methods have spin only where it found one. In a bond or a structure the slab's atoms are marked (s) and the layer's (l), and z is from the slab's highest atom under the layer alone. Atoms count as bonded within 1.22 times the sum of their covalent radii plus 0.1 Å, and hollows of different stacking aren't told apart. Wavenumbers are with the slab held still, so by the reduced mass the stretch of a bond to one of its atoms is too low, by up to about half where that atom is much the lighter. The layer is held still too, so the stretch of a heavy atom's bond to one of its light atoms can be several times too low. The layer's copies are spectators, and whatever the equation names is added to them. Every structure has that same count, which stay whole on the slab but are arranged anew, and its energy is taken against the layer alone, as its own search arranged it, which needn't be the lowest way. What is added can squeeze the spectators into the rest of a small cell, which can cost more than on a wide face at this coverage. Only a metal atom that is added, bare or in a complex, may bond to spectators, and not if one of its ligands is their like. Any other bond to one counts as another species, and so as another step. Whether such a layer would form, or last at a process's temperature, isn't tested here.", "the_layer_alone_in_rev-vdW-DF2": {"copies_by_their_bonds": {"O to 3 Ru": 12, "O to 2 Ru": 4}}, "known_errors": ["Against 9 binding energies of H, O and small molecules on Ru, Rh and Ir, derived from measurements, the mean absolute error was 0.33 eV (29% of the mean size) in rev-vdW-DF2, 0.49 (43%) in r²SCAN+rVV10, 0.33 (29%) in optB88-vdW and 0.29 (25%) in RPBE. In rev-vdW-DF2, all of them were too strong. RPBE's error is mostly that of NH₃ and two alkanes, which it binds too weakly or not at all. In rev-vdW-DF2, 7 differences between them of over 0.2 eV (0.61 on average) were 25% off, and 100% had the right sign. So rev-vdW-DF2 missed our pass mark (0.2 eV and 25%, with differences under 50% off and 85% right in sign). Trends between faces are barely tested. No measured case had a halogen, a precursor or a large ligand, or was on Mo or a compound.", "That check is of clean faces. Among spectators only two values were checked, water's binding among O on Ru and CO's barrier to burning among O on Rh (with 0.44 of a layer, against the measured 0.5), and the mean absolute error was 0.18 eV (20% of the mean size) in rev-vdW-DF2, 0.33 (37%) in r²SCAN+rVV10, 0.18 (21%) in optB88-vdW and 0.27 (30%) in RPBE. These are too few for a pass.", "A lower arrangement may exist. A fragment that is no step's reactant has seldom had such a start.", "Of 161 random states and tops on covered faces, a search twice as long from another seed found one lower by over 0.1 eV for 29 (18%), by 1.12 eV at most, and only a higher one for 25. It found one for 1 of the 2 that had none.", "In 14 random cases with no spin in the narrower cells, VASP's r²SCAN+rVV10 gave the saddles' heights over their two ends within 0.008 eV of this program's on average (1.0% of their mean size), and 0.04 eV at worst."], "search": "The learned potential PET-MAD relaxed 64 starts, and then 32 changes to the lowest. Some were set aside, as two spectators came within bonding distance (1 start). Another learned potential relaxed the lowest again. DFT relaxed 4 of the proposed structures.", "reaction": "4 CH4(g) + 2 NH3(g) → Me-amd* + 6.5 H2(g)", "its_energy_eV": {"covered": {"rev-vdW-DF2": 2.68, "r²SCAN+rVV10": 2.88, "optB88-vdW": 2.56, "RPBE": 5.41, "range": "2.85 eV, 84% of their mean size (0.32 eV without RPBE)", "signs": "agree"}, "clean": {"rev-vdW-DF2": 1.92, "r²SCAN+rVV10": 2.23, "optB88-vdW": 1.81, "RPBE": 4.03}}, "rise_from_the_clean_face_eV": {"rev-vdW-DF2": 0.76, "r²SCAN+rVV10": 0.65, "optB88-vdW": 0.75, "RPBE": 1.38, "range": "0.73 eV, 82% of their mean size (0.11 eV without RPBE)", "signs": "agree"}, "in_rev-vdW-DF2": {"bonded": "N to 1 Ru (×2)", "bonded_on_the_clean_face": "N to 1 Ru (×2)", "bonds_to_the_slab_Å": {"N5–Ru(s)": [2.05], "N11–Ru(s)": [2.06]}, "own_bonds_Å": {"C1–N5": 1.46, "N5–C6": 1.34, "C6–C7": 1.51, "C6–N11": 1.34, "N11–C12": 1.46}, "bader_charge_e": -0.01, "bader_charges_e": {"C1": 0.33, "N5": -1.02, "C6": 1.03, "C7": 0.02, "N11": -1.03, "C12": 0.33}, "work_function_eV": {"the_layer_alone": 6.55, "with_it": 5.12}, "wavenumbers_cm-1": "57 108 125 147 161 211 232 268 270 285 362 397 473 521 577 624 818 966 1005 1022 1061 1067 1093 1125 1137 1349 1358 1365 1394 1405 1420 1428 1436 1438 1465 1471 2922 2925 2955 2998 3000 3045 3054 3056 3076", "to_the_nearest_spectators_Å": ["H4–O(l) 2.31", "H13–O(l) 2.31", "H13–O(l) 2.58"], "structure_Å": "C1 0.00 0.00 2.33; H2 -0.95 -0.01 2.88; H3 0.84 -0.17 3.03; H4 -0.03 -0.84 1.64; N5 0.17 1.25 1.59; C6 -0.14 2.40 2.21; C7 -0.57 2.36 3.66; H8 -1.66 2.25 3.73; H9 -0.29 3.28 4.18; H10 -0.11 1.52 4.19; N11 -0.10 3.57 1.57; C12 -0.53 4.76 2.30; H13 -0.73 5.58 1.60; H14 0.24 5.11 3.01; H15 -1.47 4.58 2.83; Ru(s) 1.26 1.18 -0.14; Ru(s) 0.96 3.84 -0.17; O(l) -1.31 -0.50 -0.26; O(l) -1.90 4.91 -0.27; O(l) 0.34 7.88 1.16"}, "run_times": ["a search for a fragment's layers with the learned potential PET-MAD (112 atoms): 3,385 s on 16 vCPUs (AMD EPYC).", "anneals by molecular dynamics, and relaxations with a learned potential, and not DFT (96 atoms): 122 s on one shared H100.", "relaxations with a learned potential, and not DFT, 2 runs (96 to 111 atoms): 2 s each on one shared H100.", "rev-vdW-DF2 relaxation of a slab in our DFT code, 9 runs (96 to 111 atoms): 98 to 890 s each on 16 vCPUs (AMD EPYC, Intel Xeon).", "rev-vdW-DF2 single point on a slab in our DFT code, with a search for lower electronic states, 4 runs (96 to 111 atoms): 48 to 783 s each on 16 vCPUs (AMD EPYC, Intel Xeon).", "a search for a fragment's poses with the learned potential PET-MAD (95 atoms): 1,066 s on 16 vCPUs (Intel Xeon).", "a search for a fragment's poses among spectators with the learned potential PET-MAD (111 atoms): 465 s on 16 vCPUs (AMD EPYC).", "r²SCAN+rVV10 single point on a slab in our DFT code, with a search for lower electronic states, 2 runs (96 to 111 atoms): 405 to 430 s each on 16 vCPUs (Intel Xeon).", "optB88-vdW single point on a slab in our DFT code, with a search for lower electronic states, 2 runs (96 to 111 atoms): 70 to 144 s each on 16 vCPUs (AMD EPYC).", "RPBE single point on a slab in our DFT code, with a search for lower electronic states, 2 runs (96 to 111 atoms): 100 to 180 s each on 16 vCPUs (AMD EPYC, Intel Xeon).", "rev-vdW-DF2 force constants of an adsorbate by finite differences in our DFT code, 3 runs (111 atoms): 873 to 1,679 s each on 16 vCPUs (AMD EPYC, Intel Xeon)."]}